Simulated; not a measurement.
{"series": "A free film of a compound in the phase wurtzite (P6₃mc) with (11-20) faces, 16 layers of cations thick, at its crystal's own lattice, bare", "what_changes": "the compound", "about": "These values are gathered from the members' own records, and the series may have further members that aren't given here. A pair of members is compared in the methods that have both. The methods disagree on it if two put it in opposite orders, each by more than any stated margin, and it's otherwise too close to tell if one is within that margin. Signs are counted likewise. A percentage is null where the mean size is within the margin. Agreement between methods doesn't show that they're right.", "quantities": [{"quantity": "the mean surface energy of its two faces, in J/m²", "methods_and_checks": ["Single points, in VASP unless another code is named, on r²SCAN+rVV10 structures that the learned potential PET-MAD searched, at 0 K with static nuclei. One-shot HSE06 is HSE06's energy and levels on r²SCAN+rVV10's orbitals, without self-consistency. r²SCAN+rVV10's bare surface energies, as means over Wulff shapes, against 17 measured on oxides, nearly all by calorimetry on powders: 28% off on average (our mark is 25%), and 7 are too large in size; the changes between them are 79% off (mark 50%), and 37 of 49 go the right way. This missed our marks. The measurements disagree too: monoclinic ZrO2 has 3.45 J/m² by its heat of solution (Radha et al., 2009), and 1.93 by that of adsorbing water (Drazin and Castro, 2015). r²SCAN+rVV10's shifts of the outer atoms, against 18 from diffraction on TiO2, Al2O3, MgO and ZnO: 64% off on average (our mark is 40%), and 12 are too large in size; 16 of 18 have the right sign. This missed our marks. A search with twice the effort, from another seed, found a lower form, by over 0.02 J/m², in 0 of 40 bare films that keep their phase. The largest gain was 0.00 J/m², or 0% of their mean surface energy. The records give the forms so found, but a film with no such start may have missed as much."], "members": [{"member": "AlN", "r²SCAN+rVV10": 2.742, "r²SCAN": 2.541, "PBEsol": 2.443, "LDA": 2.58, "one-shot HSE06": 2.451}, {"member": "GaN", "r²SCAN+rVV10": 2.192, "r²SCAN": 1.964, "PBEsol": 1.863, "LDA": 2.037, "one-shot HSE06": 1.873}], "agreement": {"margin": 0.02, "all methods": {"on_each_member's_sign": {"agree": 2, "disagree": 0}, "on_each_pair's_order": {"agree": 1, "disagree": 0}}, "r²SCAN against r²SCAN+rVV10": {"on_each_member's_sign": {"agree": 2, "disagree": 0}, "on_each_pair's_order": {"agree": 1, "disagree": 0}, "mean_difference": -0.215, "mean_absolute_difference_as_percent_of_the_mean_size": 8.7, "mean_absolute_difference_in_changes_between_members_as_percent_of_their_mean_size": 4.9}, "PBEsol against r²SCAN+rVV10": {"on_each_member's_sign": {"agree": 2, "disagree": 0}, "on_each_pair's_order": {"agree": 1, "disagree": 0}, "mean_difference": -0.314, "mean_absolute_difference_as_percent_of_the_mean_size": 12.7, "mean_absolute_difference_in_changes_between_members_as_percent_of_their_mean_size": 5.5}, "LDA against r²SCAN+rVV10": {"on_each_member's_sign": {"agree": 2, "disagree": 0}, "on_each_pair's_order": {"agree": 1, "disagree": 0}, "mean_difference": -0.159, "mean_absolute_difference_as_percent_of_the_mean_size": 6.4, "mean_absolute_difference_in_changes_between_members_as_percent_of_their_mean_size": 1.3}, "one-shot HSE06 against r²SCAN+rVV10": {"on_each_member's_sign": {"agree": 2, "disagree": 0}, "on_each_pair's_order": {"agree": 1, "disagree": 0}, "mean_difference": -0.305, "mean_absolute_difference_as_percent_of_the_mean_size": 12.4, "mean_absolute_difference_in_changes_between_members_as_percent_of_their_mean_size": 5.1}}}, {"quantity": "the film's energy over the compound's usual crystal, in meV per cation", "methods_and_checks": ["Single points, in VASP unless another code is named, on r²SCAN+rVV10 structures that the learned potential PET-MAD searched, at 0 K with static nuclei. One-shot HSE06 is HSE06's energy and levels on r²SCAN+rVV10's orbitals, without self-consistency. r²SCAN+rVV10's bare surface energies, as means over Wulff shapes, against 17 measured on oxides, nearly all by calorimetry on powders: 28% off on average (our mark is 25%), and 7 are too large in size; the changes between them are 79% off (mark 50%), and 37 of 49 go the right way. This missed our marks. The measurements disagree too: monoclinic ZrO2 has 3.45 J/m² by its heat of solution (Radha et al., 2009), and 1.93 by that of adsorbing water (Drazin and Castro, 2015). r²SCAN+rVV10's shifts of the outer atoms, against 18 from diffraction on TiO2, Al2O3, MgO and ZnO: 64% off on average (our mark is 40%), and 12 are too large in size; 16 of 18 have the right sign. This missed our marks. A search with twice the effort, from another seed, found a lower form, by over 0.02 J/m², in 0 of 40 bare films that keep their phase. The largest gain was 0.00 J/m², or 0% of their mean surface energy. The records give the forms so found, but a film with no such start may have missed as much."], "members": [{"member": "AlN", "r²SCAN+rVV10": 285.6, "r²SCAN": 264.6, "PBEsol": 254.4, "LDA": 268.6, "one-shot HSE06": 255.3}, {"member": "GaN", "r²SCAN+rVV10": 244.7, "r²SCAN": 219.2, "PBEsol": 208.0, "LDA": 227.4, "one-shot HSE06": 209.1}], "agreement": {"margin": 3.0, "all methods": {"on_each_member's_sign": {"agree": 2, "disagree": 0}, "on_each_pair's_order": {"agree": 1, "disagree": 0}}, "r²SCAN against r²SCAN+rVV10": {"on_each_member's_sign": {"agree": 2, "disagree": 0}, "on_each_pair's_order": {"agree": 1, "disagree": 0}, "mean_difference": -23.2, "mean_absolute_difference_as_percent_of_the_mean_size": 8.8, "mean_absolute_difference_in_changes_between_members_as_percent_of_their_mean_size": 11.0}, "PBEsol against r²SCAN+rVV10": {"on_each_member's_sign": {"agree": 2, "disagree": 0}, "on_each_pair's_order": {"agree": 1, "disagree": 0}, "mean_difference": -34.0, "mean_absolute_difference_as_percent_of_the_mean_size": 12.8, "mean_absolute_difference_in_changes_between_members_as_percent_of_their_mean_size": 13.4}, "LDA against r²SCAN+rVV10": {"on_each_member's_sign": {"agree": 2, "disagree": 0}, "on_each_pair's_order": {"agree": 1, "disagree": 0}, "mean_difference": -17.1, "mean_absolute_difference_as_percent_of_the_mean_size": 6.5, "mean_absolute_difference_in_changes_between_members_as_percent_of_their_mean_size": 0.7}, "one-shot HSE06 against r²SCAN+rVV10": {"on_each_member's_sign": {"agree": 2, "disagree": 0}, "on_each_pair's_order": {"agree": 1, "disagree": 0}, "mean_difference": -33.0, "mean_absolute_difference_as_percent_of_the_mean_size": 12.4, "mean_absolute_difference_in_changes_between_members_as_percent_of_their_mean_size": 13.0}}}, {"quantity": "the film's gap, in eV", "methods_and_checks": ["Single points, in VASP unless another code is named, on r²SCAN+rVV10 structures that the learned potential PET-MAD searched, at 0 K with static nuclei. One-shot HSE06 is HSE06's energy and levels on r²SCAN+rVV10's orbitals, without self-consistency. The crystals' ionisation energies in HSE06, one-shot or self-consistent, against 9 from photoemission on oxides and GaN: 7% off on average (our mark is 10%), and 3 are too large in size; the changes between them are 71% off (mark 50%), and 24 of 27 go the right way. This missed our marks. A search with twice the effort, from another seed, found a lower form, by over 0.02 J/m², in 0 of 40 bare films that keep their phase. The largest gain was 0.00 J/m², or 0% of their mean surface energy. The records give the forms so found, but a film with no such start may have missed as much. One-shot gaps are wider than self-consistent ones by 10% in TiO2, 32% in CeO2, and within 5% of them in our other compounds that had both."], "members": [{"member": "AlN", "r²SCAN+rVV10": 3.76, "one-shot HSE06": 4.5}, {"member": "GaN", "r²SCAN+rVV10": 2.21, "one-shot HSE06": 3.09}], "agreement": {"margin": 0.05, "one-shot HSE06 against r²SCAN+rVV10": {"on_each_member's_sign": {"agree": 2, "disagree": 0}, "on_each_pair's_order": {"agree": 1, "disagree": 0}, "mean_difference": 0.81, "mean_absolute_difference_as_percent_of_the_mean_size": 27.1, "mean_absolute_difference_in_changes_between_members_as_percent_of_their_mean_size": 9.0}}}, {"quantity": "the crystal's ionisation energy through the film's faces, as their mean, in eV", "methods_and_checks": ["Single points, in VASP unless another code is named, on r²SCAN+rVV10 structures that the learned potential PET-MAD searched, at 0 K with static nuclei. One-shot HSE06 is HSE06's energy and levels on r²SCAN+rVV10's orbitals, without self-consistency. The crystals' ionisation energies in HSE06, one-shot or self-consistent, against 9 from photoemission on oxides and GaN: 7% off on average (our mark is 10%), and 3 are too large in size; the changes between them are 71% off (mark 50%), and 24 of 27 go the right way. This missed our marks. A search with twice the effort, from another seed, found a lower form, by over 0.02 J/m², in 0 of 40 bare films that keep their phase. The largest gain was 0.00 J/m², or 0% of their mean surface energy. The records give the forms so found, but a film with no such start may have missed as much. One-shot gaps are wider than self-consistent ones by 10% in TiO2, 32% in CeO2, and within 5% of them in our other compounds that had both."], "members": [{"member": "AlN", "r²SCAN+rVV10": 6.23, "one-shot HSE06": 6.79}, {"member": "GaN", "r²SCAN+rVV10": 6.09, "one-shot HSE06": 6.64}], "agreement": {"margin": 0.05, "one-shot HSE06 against r²SCAN+rVV10": {"on_each_member's_sign": {"agree": 2, "disagree": 0}, "on_each_pair's_order": {"agree": 1, "disagree": 0}, "mean_difference": 0.555, "mean_absolute_difference_as_percent_of_the_mean_size": 9.0, "mean_absolute_difference_in_changes_between_members_as_percent_of_their_mean_size": 7.1}}}, {"quantity": "the mean surface stress, in N/m", "methods_and_checks": ["Single points, in VASP unless another code is named, on r²SCAN+rVV10 structures that the learned potential PET-MAD searched, at 0 K with static nuclei. One-shot HSE06 is HSE06's energy and levels on r²SCAN+rVV10's orbitals, without self-consistency. It hasn't been checked against measurements. A search with twice the effort, from another seed, found a lower form, by over 0.02 J/m², in 0 of 40 bare films that keep their phase. The largest gain was 0.00 J/m², or 0% of their mean surface energy. The records give the forms so found, but a film with no such start may have missed as much."], "members": [{"member": "AlN", "r²SCAN+rVV10": -0.76}, {"member": "GaN", "r²SCAN+rVV10": -0.87}]}, {"quantity": "the polar shift in the film's middle, as a percentage of the crystal's", "methods_and_checks": ["Single points, in VASP unless another code is named, on r²SCAN+rVV10 structures that the learned potential PET-MAD searched, at 0 K with static nuclei. One-shot HSE06 is HSE06's energy and levels on r²SCAN+rVV10's orbitals, without self-consistency. It hasn't been checked against measurements. A search with twice the effort, from another seed, found a lower form, by over 0.02 J/m², in 0 of 40 bare films that keep their phase. The largest gain was 0.00 J/m², or 0% of their mean surface energy. The records give the forms so found, but a film with no such start may have missed as much."], "members": [{"member": "AlN", "r²SCAN+rVV10": 100.0}, {"member": "GaN", "r²SCAN+rVV10": 100.0}]}]}